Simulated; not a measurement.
{"formula": "BaV2(P2O7)2", "space_group": "C2/c", "property": "refractive index and optical absorption", "method": {"name": "r²SCAN+U by independent particles, moved to HSE06's gap, without excitons, local fields, phonons or spin–orbit coupling", "program": "dft", "known_error": "We have no test on magnets, and in our tests on 54 other crystals with direct gaps over 1.2 eV, it missed the refractive index measured below the gap by 3% on average."}, "notes": ["The onsets share the error of HSE06's gap. In our tests on seven magnetic oxides of Ti or V, HSE06's gap was 0.9 to 2.2 eV wider than the measured one.", "The remaining notes are on the crystal's structure and ground state.", "A real form can lie above another if it is made at high pressure or temperature. DFT can also misrank two forms, as r²SCAN puts rutile above anatase, and hcp Co above bcc.", "In our tests on oxides, the gap in r²SCAN with a U missed measured ones by 0.5 eV on average, and was about as often too wide as too narrow.", "r²SCAN+U can choose the wrong magnetic order, or give one to a crystal that really has none."], "caution": "Some of these results are doubtful; see the notes after them.", "structure": {"cell": {"a": 10.663, "b": 10.467, "c": 9.731, "beta": 102.7}, "sites": [["Ba", "4c", 0.25, 0.25, 0], ["V", "4a", 0, 0, 0], ["V", "4e", 0, 0.4512, 0.25], ["P", "8f", 0.0603, 0.3107, 0.5568], ["P", "8f", 0.2192, 0.0436, 0.2999], ["O", "8f", 0.0232, 0.1741, 0.5819], ["O", "8f", 0.0328, 0.4006, 0.8915], ["O", "8f", 0.0669, 0.3342, 0.4054], ["O", "8f", 0.1294, 0.0831, 0.164], ["O", "8f", 0.153, 0.0085, 0.4175], ["O", "8f", 0.1828, 0.4407, 0.2098], ["O", "8f", 0.1999, 0.3264, 0.6561]], "relaxed_in": "r²SCAN+U (U = 1 eV on V)", "starting_structure": "a measured one from the Crystallography Open Database"}, "values": {"refractive_index_at_long_wavelengths": 1.7, "electronic_permittivity": 2.89, "refractive_index_at_589_nm": 1.72, "refractive_index_at_589_nm_by_polarisation": {"at 39° from a": 1.7, "along b": 1.72, "at 26° from c": 1.74}, "birefringence_at_long_wavelengths": 0.034, "birefringence_at_589_nm": 0.039, "abbe_number": 47, "onset_of_direct_absorption_at_1_per_μm_eV": 3.48, "onset_above_band_gap_eV": 0.28, "onset_of_direct_absorption_at_10_per_μm_eV": 5.56, "direct_absorption_at_589_nm_per_μm": 0, "efficiency_of_an_ideal_solar_cell_0.5_μm_thick_by_direct_absorption_percent": 1.1}, "ground_state": {"method": "r²SCAN+U", "program": "dft", "energy_above_hull_meV_per_atom": 6, "magnetic_order": "ferrimagnetic"}, "notes_on_the_results": {"notes": ["Every transition is moved up by 1.68 eV, which makes the least direct gap 3.20 eV, as in HSE06. That is also its band gap, to within 0.02 eV.", "The transition across r²SCAN+U's least direct gap, at Γ, is forbidden or nearly so: its Kane energy 2|p|²/m is under 0.01 eV. No transition at that point up to 3.0 eV higher has a mean Kane energy of 1 eV.", "Some polarisation reaches 1 per μm at 3.46 eV, but from 3.95 to 4.78 eV none does, and only at 5.18 eV do they all. The first polarisation lies at 3° from c and the last at 26° from a, 79° apart. In between, the strongest absorption falls back to 0.00 per μm, at 4.10 eV.", "Up to 10 eV, the mean ε₂, smoothed, has peaks of 0.13 at 3.6 eV, 0.83 at 5.9 eV, 1.1 at 7.2 eV and 1.9 at 8.5 eV.", "Sunlight (AM1.5G) offers 1.1 mA/cm² above the band gap of 3.20 eV, of which a film 500 nm thick on a mirror, with no reflection at its front, absorbs 0.4. With only the radiative loss of a perfect absorber with that gap, a film's efficiency would be 1.1%. That is as uncertain as the absorption near the edge.", "The shift exceeds the gap that it corrects, so the strength of the absorption near the edge is uncertain. Where that absorption is strong, the index is uncertain too, even at long wavelengths. In a magnet one shift for all transitions is crude, and those within an ion's own shell, which colour many such crystals, are missing.", "A weaker band lies below the main absorption, and the onset at 1 per μm may be either's.", "The remaining notes are on the crystal's structure and ground state.", "The crystal lies 6 meV per atom above another structure of this formula, one from the Materials Project in space group P-1."]}, "run_times": {"this_property": ["HSE06 single point with band energies (42 atoms, 18 k-points, bands at 7 k-points, spin-polarised): 2.5 min on 32 vCPUs (AMD EPYC).", "r²SCAN+U single point with independent-particle optics, 2 runs (42 atoms, 75 k-points, spin-polarised): 3.4 min (1 k-point for the optics, 88 empty bands) and 36 min (147 empty bands) on 16 vCPUs (AMD EPYC).", "Together these used 12 vCPU-hours."]}}